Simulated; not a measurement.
{"fragment": "H2", "formula": "H2", "face": "Ru(0001)", "about": "Part of a network of reactions for the thermal atomic layer deposition of Ru on itself. The slab was cut from the crystal at rev-vdW-DF2's lattice (a = 2.711, c = 4.276 Å), and is 6.4 Å thick, with its lowest 50% of atoms held. In rev-vdW-DF2's tests of this slab with Cl, CO and an adatom, a finer k-mesh than the energies' moved an energy of adsorption by up to 0.01 eV (0.5%), a wider cell (where the site was the same) by 0.01 eV (0.6%), and more held layers by 0.07 eV (3.3%), where the percentages are of those energies' mean size.", "method": "Plane-wave PAW DFT. rev-vdW-DF2 made the structures and vibrations, from starts that learned potentials proposed, and r²SCAN+rVV10, optB88-vdW and RPBE are single points on those structures. optB88-vdW is close kin to rev-vdW-DF2, so their agreement shows little, and RPBE has no dispersion, so it binds large fragments too weakly. A star marks what is adsorbed. Each fragment is alone in its cell on a clean face, where a film that grows is crowded and rough. Energies are electronic, with no zero-point energy unless they say so. The slab is Ru64, with its lowest 32 atoms held, in a cell of 1.02 nm² by 22.5 Å, with a dipole correction. Its k-mesh is 2×2 shifted for structures and 3×3 shifted for energies, which are extrapolated from a Gaussian smearing of 0.2 eV. Each energy had a search for lower electronic states. rev-vdW-DF2's also tested for a magnet, and the other methods have spin only where it found one. Free molecules and solids were relaxed in rev-vdW-DF2 too, in cells and meshes of their own, and each method has one cutoff for them and the slab. Atoms count as bonded within 1.22 times the sum of their covalent radii plus 0.1 Å, and hollows of different stacking aren't told apart. Wavenumbers are with the slab held still, so by the reduced mass the stretch of a bond to one of its atoms is too low, by up to about half where that atom is much the lighter.", "search": "The learned potential PET-MAD relaxed 40 starts, which were made by bringing the free molecule down onto the face, and as that could put its centre on the slab, 24 more that were docked. It then tried 16 changes to the lowest. Another learned potential relaxed 48 more starts. DFT relaxed 3 of the proposed structures.", "known_errors": ["Against 9 binding energies of H, O and small molecules on Ru, Rh and Ir, derived from measurements, the mean absolute error was 0.33 eV (29% of the mean size) in rev-vdW-DF2, 0.49 (43%) in r²SCAN+rVV10, 0.33 (29%) in optB88-vdW and 0.29 (25%) in RPBE. In rev-vdW-DF2, all of them were too strong. RPBE's error is mostly that of NH₃ and two alkanes, which it binds too weakly or not at all. In rev-vdW-DF2, 7 differences between them of over 0.2 eV (0.61 on average) were 25% off, and 100% had the right sign. So rev-vdW-DF2 missed our pass mark (0.2 eV and 25%, with differences under 50% off and 85% right in sign). Trends between faces are barely tested. No measured case had a halogen, a precursor or a large ligand, or was on Mo or a compound.", "A random 75 early fragments were searched again, about three times as hard and from another seed. In rev-vdW-DF2 that found a state over 0.1 eV lower (3% of a mean formation energy) in 6 of them, by at most 0.8 eV. The larger ones among them had had about 50 to 65 starts on PET-MAD, where later ones have 112."], "first_starts_that_became_something_else_on_PET-MAD": {"2 H*": 9}, "adsorption_energy_eV": {"reaction": "H2(g) → H2*", "rev-vdW-DF2": -0.52, "r²SCAN+rVV10": -0.69, "optB88-vdW": -0.44, "RPBE": -0.28, "range": "0.41 eV, 85% of their mean size (0.25 eV without RPBE)", "signs": "agree"}, "desorption": {"about": "Whole, by detailed balance with an ideal gas, assuming that every collision sticks with no barrier, on 15 sites a nm². It may react sooner. The adsorbate's atoms vibrate harmonically on a rigid slab, with imaginary modes and those under 50 cm⁻¹ raised to that, which understates the entropy of what is loosely bound.", "°C": [200, 300, 400], "rev-vdW-DF2_zero_point_change_on_adsorbing_eV": 0.08, "free_energy_of_adsorption_at_10_Pa_eV": {"rev-vdW-DF2": [0.4, 0.59, 0.78], "r²SCAN+rVV10": [0.24, 0.43, 0.62], "optB88-vdW": [0.48, 0.67, 0.86], "RPBE": [0.64, 0.83, 1.02]}, "log10_rate_constant_per_s": {"rev-vdW-DF2": [9.1, 9.9, 10.5], "r²SCAN+rVV10": [7.3, 8.5, 9.3], "optB88-vdW": [9.9, 10.6, 11.1], "RPBE": [11.6, 12.0, 12.3], "range": [4.3, 3.5, 3.0], "range_without_RPBE": [2.6, 2.1, 1.8]}}, "in_rev-vdW-DF2": {"bonded": "H to 1 Ru (×2)", "bonds_to_the_slab_Å": {"H1–Ru(s)": [1.74], "H2–Ru(s)": [1.74]}, "own_bonds_Å": {"H1–H2": 0.92}, "bader_charge_e": -0.05, "bader_charges_e": {"H1": -0.03, "H2": -0.03}, "work_function_eV": {"clean": 5.3, "with_it": 5.11}, "d_band_centre_of_the_bonded_atoms_when_clean_eV": -1.46, "largest_move_of_a_slab_atom_Å": 0.08, "wavenumbers_cm-1": "118 289 338 870 1719 2277", "poses_and_their_eV_above_it_on_the_structures_mesh": [["H to 1 Ru (×2)", 0.0], ["no bond to the slab", 0.48]], "structure_Å": "H1 0.00 0.00 1.76; H2 -0.79 0.47 1.75; Ru(s) -0.38 0.23 0.08"}, "run_times": ["a search for a fragment's poses with the learned potential PET-MAD (66 atoms): 158 s on 16 vCPUs (AMD EPYC).", "relaxations with a learned potential, and not DFT (66 atoms): 4 s on one shared H100.", "rev-vdW-DF2 relaxation of a slab, 4 runs (64 to 66 atoms): 29 to 79 s each on 16 vCPUs (AMD EPYC).", "rev-vdW-DF2 single point on a slab, with a search for lower electronic states, 3 runs (64 to 66 atoms): 16 to 310 s each on 16 vCPUs (AMD EPYC).", "r²SCAN+rVV10 single point on a slab, with a search for lower electronic states, 2 runs (64 to 66 atoms): 91 to 130 s each on 16 vCPUs (AMD EPYC).", "optB88-vdW single point on a slab, with a search for lower electronic states, 2 runs (64 to 66 atoms): 31 to 32 s each on 16 vCPUs (AMD EPYC).", "RPBE single point on a slab, with a search for lower electronic states, 2 runs (64 to 66 atoms): 24 to 27 s each on 16 vCPUs (AMD EPYC).", "rev-vdW-DF2 force constants of an adsorbate by finite differences in the DFT code (66 atoms): 103 s on 16 vCPUs (AMD EPYC)."]}